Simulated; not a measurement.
{"formula": "Cs2RbBiF6", "space_group": "Fm-3m", "property": "band gap", "method": {"name": "HSE06, without phonons or spin–orbit coupling, but for the values that name the coupling", "program": "dft", "known_error": "In our tests on 56 compounds of Tl, Pb or Bi, HSE06 without spin–orbit coupling missed the measured gap by 0.5 eV on average, and was usually too wide."}, "notes": ["HSE06's band edges were sought on its k-mesh, at points where the ground state's bands lie at or near their edges, and where its own levels pointed to a narrower gap. So a place that symmetry doesn't fix is usually taken from those bands, and is only rough.", "The change that spin–orbit coupling makes to the gap is from HSE06 made self-consistent with it.", "In our tests on 16 gaps under 4 eV, HSE06 with the coupling was 0.2 eV narrower than measured on average, and it can be 1 eV narrower in an ionic crystal.", "Coordinates of k are in the reciprocal axes of the conventional cell.", "The remaining notes are on the crystal's structure and ground state.", "A real form can lie above another if it is made at high pressure or temperature. DFT can also misrank two forms, as r²SCAN puts rutile above anatase, and hcp Co above bcc."], "structure": {"cell": {"a": 9.813}, "sites": [["Cs", "8c", 0.25, 0.25, 0.25], ["Rb", "4a", 0, 0, 0], ["Bi", "4b", 0.5, 0.5, 0.5], ["F", "24e", 0.2703, 0, 0]], "relaxed_in": "r²SCAN", "starting_structure": "a measured one from the Crystallography Open Database"}, "values": {"band_gap_eV": 6.1, "gap_type": "indirect", "valence_top_at": "L", "conduction_bottom_at": "near k = (0.44, 0, 0)", "least_direct_gap_eV": 6.29, "least_direct_gap_at": "L", "band_gap_with_spin_orbit_eV": 5.34, "gap_type_with_spin_orbit": "indirect, but nearly direct", "least_direct_gap_with_spin_orbit_eV": 5.36}, "ground_state": {"method": "r²SCAN", "program": "dft", "energy_above_hull_meV_per_atom": 19, "band_gap_eV": 5.25, "band_gap_with_spin_orbit_eV": 4.47, "magnetic_order": "none"}, "notes_on_the_results": {"notes": ["The remaining notes are on the crystal's structure and ground state.", "The crystal lies 19 meV per atom above another structure of this formula, one from Alexandria in space group P2_1/c."]}, "run_times": {"this_property": ["HSE06 single point with band energies, 2 runs (10 atoms): 14 s (3×3×3 k-mesh, bands at 4 k-points) and 14 s (16 k-points, bands at 3 k-points) on 16 vCPUs (AMD EPYC).", "HSE06+SOC single point with band energies (10 atoms, 16 k-points, bands at 3 k-points): 58 s on 16 vCPUs (AMD EPYC).", "Together these used 23 vCPU-minutes."]}}